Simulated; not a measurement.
{"formula": "CrTi2F9", "space_group": "C2", "property": "magnetic ground state among collinear orders", "method": {"name": "r²SCAN+U (U = 1 eV on Cr and 1.4 eV on Ti)", "program": "dft", "known_error": "On oxides and halides with a U in our tests, it told rightly whether a magnet has a net moment or is an antiferromagnet in 158 of 184, missed measured ordered moments by 0.3 μB on average, and gave an order to 10 of 11 that really have none. Its competing phases and elements may have used one too. Put on one zero, their energies agreed within 0.13 meV per atom in nine of ten, but about one magnetic run in fifty ended in another state."}, "notes": ["The moments are spins alone, and a site's is that within a sphere whose radius is about 0.4 of its atom's shortest bond.", "In our tests on five chlorides and bromides, the gap in r²SCAN with a U was up to 1.5 eV too narrow. We have tested no fluoride, whose gap may be several eV too narrow.", "With a U, an order of the d orbitals can distort a crystal far more than it really does."], "caution": "Some of these results are doubtful; see the notes after them.", "structure": {"cell": {"a": 9.56, "b": 5.506, "c": 6.759, "beta": 90.37}, "sites": [["Cr", "2a", 0, 0, 0], ["Ti", "4c", 0.1666, 0.5024, 0.3289], ["F", "2b", 0, 0.5088, 0.5], ["F", "4c", 0.0829, 0.2409, 0.1624], ["F", "4c", 0.0842, 0.7491, 0.1613], ["F", "4c", 0.1611, 0.997, 0.8375], ["F", "4c", 0.2499, 0.2683, 0.502]], "relaxed_in": "r²SCAN+U (U = 1 eV on Cr and 1.4 eV on Ti)", "starting_structure": "a calculated one, made by putting other elements into a structure from the Materials Project or the Crystallography Open Database and relaxing it with the learned potential PET-OMat"}, "values": {"magnetic_order": "ferrimagnetic", "kind_of_order_is_decided_in_this_method": true, "net_moment_μB_per_formula_unit": 1.0, "magnetisation_T": 0.066, "site_moments_μB": {"Cr": 2.38, "Ti": -0.7}, "list_of_orders": [{"order": "the ground state's order (spins opposed in all of the Cr–Ti pairs at 3.86 Å, all at 3.90 Å, none of the Ti–Ti pairs at 3.93 Å and none at 3.95 Å)", "energy_meV_per_magnetic_atom": -17.6}, {"order": "spins opposed in half of the Cr–Ti pairs at 3.86 Å, 3/4 at 3.90 Å, half of the Ti–Ti pairs at 3.93 Å and none at 3.95 Å", "energy_meV_per_magnetic_atom": -12.5}, {"order": "spins opposed in all of the Cr–Ti pairs at 3.86 Å, all at 3.90 Å, all of the Ti–Ti pairs at 3.93 Å and all at 3.95 Å", "energy_meV_per_magnetic_atom": -12.2}, {"order": "parallel spins", "energy_meV_per_magnetic_atom": 0}]}, "ground_state": {"method": "r²SCAN+U", "program": "dft", "energy_above_hull_meV_per_atom": 13}, "notes_on_the_results": {"notes": ["By their coarse meshes of k-points, the list's energies can be several meV off.", "The crystal's relaxation began in space group P-3m1 with 12 atoms in the primitive cell, and didn't keep that symmetry.", "Spins are opposed in all of the Cr–Ti pairs at 3.86 Å and in all at 3.89 Å. The pairs that F bridges at over 140° are Cr–F–Ti at 3.86 Å (178°) and 3.89 Å (178°), all opposed; and Ti–F–Ti at 3.93 Å (176°) and 3.95 Å (178°), all parallel.", "This is the lowest state found from 13 collinear starts. The list's distances and energies, per Cr or Ti atom, are from rougher runs with fewer k-points, on the structure relaxed from parallel spins. With the two compared states relaxed and with the full k-points, this state lies 17.9 meV per Cr or Ti atom below parallel spins. The list leaves out further states, from −10.0 up.", "The electrons with a U may settle in several states, and this is the lowest that a search found in this cell. The orbitals with a U have less symmetry than the starting structure, and the atoms were free to follow. A run that starts from free atoms' orbitals, with high parallel spins, ends instead in a metal. Before DFT's relaxation, which may have begun from a structure that a learned potential had relaxed, that lies 44 meV per atom above the lowest state that a search of the orbitals finds."]}}